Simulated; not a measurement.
{"formula": "CrTeBr", "space_group": "P3m1", "property": "electric field gradients and quadrupole couplings", "method": {"name": "r²SCAN+rVV10", "program": "dft", "known_error": "In our tests on 74 crystals, none a known magnet or with a U, 83 quadrupole couplings lay typically 10% from the measured ones, but small ones can be far off, and in four salts with nearly degenerate d orbitals Fe's Mössbauer splittings were mostly 1.6 to 3 times too large."}, "notes": ["The gradients are for atoms at rest. Vzz is the tensor's principal value of largest size. A coupling is the size of eQVzz/h, for the isotope's tabulated quadrupole moment Q (Stone, IAEA, INDC(NDS)-0833, 2021).", "Spin–orbit coupling is left out, which can move the gradients at and beside Te. In our tests it moved some heavy elements' by next to nothing, and Bi's in Bi₂Se₃ by over half.", "The gradients are those of the magnetic state, whose order, uneven filling of the orbitals or slight distortion can give a site a gradient or an asymmetry that the structure's symmetry forbids. Where it makes a site's atoms differ, the largest is given. An NQR line leaves out the hyperfine field of that order, which would split it.", "The remaining notes are on the crystal's structure and ground state.", "Without a U, the gap in r²SCAN+rVV10 of a compound with moments on an open d shell can be several times too narrow.", "With spin–orbit coupling a gap in r²SCAN+rVV10 is usually too narrow, so it needn't be nearer the real one than the gap without.", "r²SCAN+rVV10 can choose the wrong magnetic order, or give one to a crystal that really has none."], "caution": "The crystal's structure or ground state is in some doubt; see the notes after the results.", "structure": {"cell": {"a": 3.771, "c": 6.477}, "sites": [["Cr", "1a", 0, 0, 0], ["Te", "1b", "1/3", "2/3", 0.24], ["Br", "1c", "2/3", "1/3", 0.7663]], "relaxed_in": "r²SCAN+rVV10", "starting_structure": "a calculated one from the Alexandria database"}, "values": {"sites": {"Cr": {"Vzz_1e21_V_per_m2": 0.29, "asymmetry": 0.0, "isotope": "53Cr", "quadrupole_coupling_size_MHz": 1.06, "highest_NQR_line_MHz": 0.532}, "Te": {"Vzz_1e21_V_per_m2": -16.2, "asymmetry": 0.0}, "Br": {"Vzz_1e21_V_per_m2": -1.14, "asymmetry": 0.0, "Vzz_axis": "along c", "isotope": "79Br", "quadrupole_coupling_size_MHz": 8.49, "highest_NQR_line_MHz": 4.25}}}, "ground_state": {"method": "r²SCAN+rVV10", "program": "dft", "energy_above_hull_meV_per_atom": 0, "magnetic_order": "ferromagnetic", "kind_of_order_is_decided_in_this_method": false}, "notes_on_the_results": {"notes": ["By Löwdin's projections, Br's p orbital along the axis of Vzz holds 1.81 electrons, and the two across it 1.80 each on average. These counts move charge from anions to cations, so they compare only between sites with like neighbours, and to about 0.03 electron. In our tests an imbalance of under 0.2 electron followed the gradient poorly.", "The remaining notes are on the crystal's structure and ground state.", "The magnetic order is undecided, since the lowest states are too close to rank with confidence.", "The gap depends on the order: in r²SCAN+rVV10 and on the same k-points, another state, with opposed spins and no net moment, has a gap that is 0.24 eV wider."]}, "run_times": {"this_property": ["r²SCAN+rVV10 single point with electric field gradients (3 atoms, 576 k-points, spin-polarised): 42 s on 4 vCPUs (Intel Xeon).", "r²SCAN+rVV10 single point (3 atoms, 576 k-points, spin-polarised): 30 s on 4 vCPUs (Intel Xeon).", "Together these used 4.8 vCPU-minutes."]}}